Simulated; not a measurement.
{"molecule": "SiOI2", "what": "The cross section and rate for the ionisation of diiodooxosilicon by electrons, with its polarisability, in the gas", "formula": "I2OSi", "about": "Each species is calculated as one molecule in vacuum, in its lowest form found. Molecules are chosen to fill series, and some have never been made.", "series": ["The ions of MOI2, in the gas", "The ions of Si(O)X2, in the gas", "The ions of SiOIₙ, in the gas"], "method": {"structure": "The lowest form found of the neutral, a singlet, from starts that the learned potential OrbMol-v2 proposed. It was relaxed in ωB97X-D3(BJ), in PySCF.", "cross_section": "The binary-encounter-Bethe (BEB) model of Kim and Rudd (Phys. Rev. A 50, 3954), a formula with no fitted constant, on the binding and kinetic energies of Hartree–Fock orbitals from PySCF 2.15.1. Those are in def2-TZVP. The level with the largest share (58%) of the orbital that ωB97X-D3(BJ)'s ion lacks is moved to ωB97M-V's vertical ionisation energy, as is any that lies above that, and the others keep Hartree–Fock's energies, which are often too deep. The rates depend strongly on those levels, so they're rougher than the peak. It's the total over all the ions that a collision gives, but leaves out excitation followed by autoionisation. Orbitals of like energies are listed together. Atoms beyond Ne have that basis uncontracted, and SBKJC core potentials, after Huo and Kim (Chem. Phys. Lett. 319, 576). Ionisation from those cores is left out.", "on_G₀W₀'s_levels": "The same sum, on ωB97X-D3(BJ)'s orbitals in that basis, with their binding energies from PySCF's G₀W₀ (density-fitted, by analytic continuation), and with no level moved. Each estimates a band of the photoelectron spectrum, without spin–orbit coupling, though beyond about 20 eV a real band often breaks up into satellites. Levels that DFT puts deeper than 40 eV only keep DFT's energies, and are marked so. A level's make-up is Löwdin's, in the free atoms' orbitals.", "dipole_and_polarisability": "ωB97M-V without its VV10 term, in PySCF, with all electrons in x2c-TZVPPall and diffuse functions. The polarisability is the electronic part alone, from the dipole in small static fields."}, "checks_against_measurements": ["On 13 measured peak cross sections of main-group molecules (etchants, CO2 and halides of Si, Ga, Ge and Sn), BEB on Hartree–Fock's levels is off by a mean of 1.54 Å² (20.6%), and it misses the limits that were set beforehand (20% in values, 50% in their differences, and 85% of those with the right sign). Its mean signed error is -9.8%, and its largest is 3.71 Å². Its differences between related molecules are 38% off, and 10 of the 11 that are clearly not zero have the right sign. On those 13, BEB on G₀W₀'s levels is off by 22.7%, and misses the limits too. On 7 more (alcohols, oxides of nitrogen and C2H2), which are too few to judge, the two are off by 12.5% and 20.6%, or 16.1% and 19.5% with a rough value for SiMe4.", "The rates, and the cross sections away from the peak, aren't checked.", "On 240 measured photoelectron bands up to 20 eV, of 50 small closed-shell molecules with no metal (matched in order), G₀W₀ is off by a mean of 0.24 eV (1.6%) and at most 1.0 eV, which passes the limit of 3% that was set beforehand. On 58 measured first bands of closed shells, many with heavy atoms, G₀W₀ is off by a mean of 0.15 eV (1.3%) and at most 0.5 eV, which passes the limit of 3% that was set beforehand. Radicals' aren't checked.", "On 16 measured polarisabilities (of hydrides, halides, three metallocenes and OsO4), ωB97M-V is off by a mean of 0.31 Å³ (3.6%), which passes the limit of 6% that was set beforehand, as do its trends. It had no case like this one, so this counts as unchecked."], "vertical_ionisation_energy_eV": {"ωB97M-V": 10.23, "PBE0-D3(BJ)": 9.85, "r²SCAN-D4": 9.64, "B2GP-PLYP-D3(BJ)": 10.34, "CCSD(T)": 10.26}, "Hartree–Fock_orbitals_[binding_eV,kinetic_eV,electrons]": [[10.8, 16.2, 2], [11.2, 13.3, 2], [11.5, 24.4, 2], [11.8, 15.0, 2], [11.9, 37.4, 2, "moved to the ionisation energy"], [13.2, 36.3, 2], [14.3, 29.7, 2], [14.3, 42.7, 2], [17.3, 25.3, 2], [25.4, 10.6, 2], [26.2, 10.1, 2], [34.3, 71.4, 2], [558.4, 794.6, 2]], "BEB_cross_section_Å²": {"12 eV": 0.594, "15 eV": 2.73, "20 eV": 6.13, "30 eV": 10.2, "50 eV": 13.0, "70 eV": 13.3, "100 eV": 12.5, "200 eV": 9.48, "500 eV": 5.37, "1000 eV": 3.2}, "its_peak": {"eV": 64, "Å²": 13.3}, "BEB_rate_coefficient_for_Maxwellian_electrons_m³_per_s": {"kT = 2 eV": {"value": 3.9e-16, "with_the_methods'_highest_and_lowest_ionisation_energies": [3.8e-16, 4.3e-16]}, "kT = 3 eV": {"value": 3.3e-15, "with_the_methods'_highest_and_lowest_ionisation_energies": [3.3e-15, 3.6e-15]}, "kT = 5 eV": {"value": 2.1e-14, "with_the_methods'_highest_and_lowest_ionisation_energies": [2.1e-14, 2.2e-14]}, "kT = 10 eV": {"value": 1e-13, "with_the_methods'_highest_and_lowest_ionisation_energies": [1e-13, 1.1e-13]}}, "on_G₀W₀'s_levels": {"G₀W₀_levels_[binding_eV,kinetic_eV,electrons,make-up]": [[10.3, 25.0, 2, "79% I 5p, 21% O 2p"], [10.8, 13.5, 2, "99% I 5p"], [10.9, 33.7, 2, "53% I 5p, 44% O 2p"], [10.9, 37.4, 2, "48% I 5p, 48% O 2p"], [11.3, 19.3, 2, "86% I 5p"], [12.3, 28.0, 2, "36% O 2p, 34% I 5p"], [12.8, 45.6, 2, "60% O 2p, 25% I 5p"], [13.3, 21.8, 2, "50% I 5p, 23% Si 3p"], [16.0, 20.1, 2, "38% I 5p, 25% Si 3s"], [22.1, 10.8, 2, "85% I 5s"], [22.8, 10.9, 2, "76% I 5s"], [28.7, 71.3, 2, "74% O 2s"], [522.1, 793.9, 2, "100% O 1s", "DFT's"]], "BEB_cross_section_Å²": {"12 eV": 0.75, "15 eV": 3.14, "20 eV": 6.75, "30 eV": 11.2, "50 eV": 14.2, "70 eV": 14.4, "100 eV": 13.5, "200 eV": 10.2, "500 eV": 5.75, "1000 eV": 3.43}, "its_peak": {"eV": 63, "Å²": 14.4}, "BEB_rate_coefficient_for_Maxwellian_electrons_m³_per_s": {"kT = 2 eV": 4.5e-16, "kT = 3 eV": 3.8e-15, "kT = 5 eV": 2.4e-14, "kT = 10 eV": 1.1e-13}, "agreement": "Its first level, at 10.30 eV, is 1% below ωB97M-V's vertical ionisation energy without its spin–orbit shift. Its peak is 8% above that on Hartree–Fock's levels, and its rate at kT = 3 eV is 14% above theirs."}, "in_ωB97M-V": {"dipole_moment_D": 3.79, "mean_polarisability_Å³": 14.3}, "atoms_in_ωB97X-D3(BJ)_Å": "Si 0.000 0.000 0.000; O 0.312 0.891 -1.178; I 1.524 -0.521 1.740; I -2.080 -1.079 0.361", "run_times": ["ωB97X-D3(BJ) relaxations of a neutral species, with its vibrations, and its single points in four functionals and with spin–orbit coupling, and its ions at that structure, its Hartree–Fock orbitals and its dipole in small fields, in PySCF (4 atoms): 482 s on 4 vCPUs (Intel Xeon).", "ωB97X-D3(BJ) single points of a neutral and its cation, with the neutral's Hartree–Fock orbitals and G0W0 levels, in PySCF (4 atoms): 35 s on 4 vCPUs (AMD EPYC)."]}